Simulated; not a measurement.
{"formula": "HoRh2", "space_group": "Fd-3m", "property": "formation and cohesive energy", "units": {"formation energy": "eV per atom"}, "notes": ["The measured volume is a single paper's, mostly at room temperature, and other papers' can differ from it by 1 or 2%.", "These energies are for 0 K, without zero-point motion, and without spin–orbit coupling unless their method names it.", "The starting structure is a measured one from the Crystallography Open Database, with 6 atoms in the primitive cell.", "Our PAW files hold the 4f electrons of Ho in the core, as those of a trivalent ion, so its 4f moments and levels are left out unless a method treats that shell by name.", "A method without structure_from relaxed the crystal itself. Its time sums all of its runs on this crystal, with any search of magnetic orders. A method with structure_from starts from that ground state, whose runs its time leaves out, and so does one with relaxed_again_from, which then relaxes the crystal by its own method. Runs on elements and free atoms, which many crystals share, are mostly left out too. Machines differ, so like runs' times can differ severalfold. K-points are counted before symmetry."], "calculated": {"learned potentials": [{"method": "MACE-MPA-0 (a learned potential that was trained on PBE), at its own relaxed structure and not DFT's", "program": "UPET 0.3.1; MACE 0.3.16; ASE 3.30", "values": {"formation energy": -0.763}, "vCPU_hours": 0.1, "longest_run": "The learned potentials MACE-MPA-0, PET-MAD, PET-OMat and PET-OMATPES, relaxation in each (1 atom): 22 s on 4 vCPUs (AMD EPYC)", "time_is_shared_with": ["PET-OMat"]}, {"method": "PET-OMat (a learned potential that was trained on PBE), at its own relaxed structure and not DFT's", "program": "UPET 0.3.1; MACE 0.3.16; ASE 3.30", "values": {"formation energy": -0.751}, "vCPU_hours": 0.1, "longest_run": "The learned potentials MACE-MPA-0, PET-MAD, PET-OMat and PET-OMATPES, relaxation in each (1 atom): 22 s on 4 vCPUs (AMD EPYC)", "time_is_shared_with": ["MACE-MPA-0"]}], "the local density approximation": [{"method": "LDA", "program": "our DFT code", "notes": ["Its PAW files were made for PBE, and in tests two programs' LDA formation energies typically differed by 0.01 eV per atom, and by 0.02 in oxides."], "values": {"formation energy": -0.771}, "volume_above_measured_percent": -3.1, "vCPU_hours": 0.057, "longest_run": "Our DFT code, LDA relaxation (6 atoms, 7×7×7 k-mesh, 5 steps): 15 s on 4 vCPUs (Intel Xeon)"}], "GGAs": [{"method": "AM05", "program": "VASP 6.6.1", "values": {"formation energy": -0.729}, "volume_above_measured_percent": -0.8}, {"method": "BLYP", "program": "our DFT code", "values": {"formation energy": -0.807}, "volume_above_measured_percent": 8.7, "vCPU_hours": 0.051, "longest_run": "Our DFT code, BLYP relaxation (6 atoms, 7×7×7 k-mesh, 5 steps): 14 s on 4 vCPUs (Intel Xeon)"}, {"method": "PBE", "program": "VASP 6.6.1", "values": {"formation energy": -0.748}, "volume_above_measured_percent": 3.9}, {"method": "PBE", "program": "our DFT code", "values": {"formation energy": -0.749}, "volume_above_measured_percent": 3.9, "vCPU_hours": 0.06, "longest_run": "Our DFT code, PBE relaxation (6 atoms, 7×7×7 k-mesh, 5 steps): 12 s on 4 vCPUs (Intel Xeon)"}, {"method": "PBEsol", "program": "our DFT code", "values": {"formation energy": -0.75}, "volume_above_measured_percent": -0.5, "vCPU_hours": 0.053, "longest_run": "Our DFT code, PBEsol relaxation (6 atoms, 7×7×7 k-mesh, 5 steps): 13 s on 4 vCPUs (Intel Xeon)"}, {"method": "PBEsol", "program": "VASP 6.6.1", "values": {"formation energy": -0.749}, "volume_above_measured_percent": -0.5}, {"method": "revPBE", "program": "our DFT code", "values": {"formation energy": -0.741}, "volume_above_measured_percent": 5.6, "vCPU_hours": 0.056, "longest_run": "Our DFT code, revPBE relaxation (6 atoms, 7×7×7 k-mesh, 5 steps): 15 s on 4 vCPUs (Intel Xeon)"}, {"method": "RPBE", "program": "our DFT code", "values": {"formation energy": -0.738}, "volume_above_measured_percent": 6.3, "vCPU_hours": 0.059, "longest_run": "Our DFT code, RPBE relaxation (6 atoms, 7×7×7 k-mesh, 5 steps): 15 s on 4 vCPUs (Intel Xeon)"}], "GGAs with dispersion forces": [{"method": "BEEF-vdW", "program": "VASP 6.6.1", "values": {"formation energy": -0.76}, "volume_above_measured_percent": 5.3}, {"method": "optB86b-vdW", "program": "VASP 6.6.1", "values": {"formation energy": -0.77}, "volume_above_measured_percent": 1.3}, {"method": "optB88-vdW", "program": "VASP 6.6.1", "values": {"formation energy": -0.796}, "volume_above_measured_percent": 3.2}, {"method": "PBE+D3", "program": "our DFT code", "values": {"formation energy": -0.749}, "volume_above_measured_percent": 0.6, "vCPU_hours": 0.054, "longest_run": "Our DFT code, PBE+D3 relaxation (6 atoms, 7×7×7 k-mesh, 5 steps): 13 s on 4 vCPUs (Intel Xeon)"}, {"method": "rev-vdW-DF2", "program": "VASP 6.6.1", "values": {"formation energy": -0.771}, "volume_above_measured_percent": 1.6}, {"method": "revPBE+D3", "program": "our DFT code", "values": {"formation energy": -0.724}, "volume_above_measured_percent": -0.5, "vCPU_hours": 0.056, "longest_run": "Our DFT code, revPBE+D3 relaxation (6 atoms, 7×7×7 k-mesh, 5 steps): 16 s on 4 vCPUs (Intel Xeon)"}, {"method": "rVV10", "program": "VASP 6.6.1", "values": {"formation energy": -0.741}, "volume_above_measured_percent": 6.4}, {"method": "vdW-DF-cx", "program": "VASP 6.6.1", "values": {"formation energy": -0.763}, "volume_above_measured_percent": -0.1}, {"method": "vdW-DF2", "program": "VASP 6.6.1", "values": {"formation energy": -0.792}, "volume_above_measured_percent": 12.0}, {"method": "vdW-DF3-opt2", "program": "VASP 6.6.1", "values": {"formation energy": -0.773}, "volume_above_measured_percent": 1.2}, {"method": "BEEF-vdW, with its ensemble's spread", "program": "VASP 6.6.1", "relaxed_again_from": "r²SCAN", "uncertainty_of_the_calculation": {"formation energy": 0.08}, "values": {"formation energy": -0.76}}], "meta-GGAs": [{"method": "LAK", "program": "VASP 6.6.1", "values": {"formation energy": -0.75}, "volume_above_measured_percent": 6.6}, {"method": "MS2", "program": "VASP 6.6.1", "values": {"formation energy": -0.715}, "volume_above_measured_percent": 0.0}, {"method": "OFR2", "program": "VASP 6.6.1", "notes": ["In our tests this functional took one or more elements, which it isn't run on, to energies that seem too low by over 0.1 eV per atom. A compound could do the same."], "values": {"formation energy": -0.764}, "volume_above_measured_percent": 0.1}, {"method": "revTPSS", "program": "VASP 6.6.1", "notes": ["In our tests this functional took one or more elements, which it isn't run on, to energies that seem too low by over 0.1 eV per atom. A compound could do the same."], "values": {"formation energy": -0.719}, "volume_above_measured_percent": 0.1}, {"method": "r²SCAN", "program": "our DFT code", "values": {}, "volume_above_measured_percent": 1.4, "vCPU_hours": 0.041, "longest_run": "Our DFT code, r²SCAN relaxation (6 atoms, 7×7×7 k-mesh, 4 steps): 8 s on 4 vCPUs (AMD EPYC)"}, {"method": "r²SCAN", "program": "VASP 6.6.1", "values": {}, "volume_above_measured_percent": 1.6}, {"method": "r²SCAN+D3", "program": "our DFT code", "values": {"formation energy": -0.819}, "volume_above_measured_percent": 0.0, "vCPU_hours": 0.064, "longest_run": "Our DFT code, r²SCAN+D3 single point with band energies (6 atoms, 432 k-points, bands at 83 k-points): 12 s on 4 vCPUs (Intel Xeon)"}, {"method": "r²SCAN+D4", "program": "our DFT code", "values": {"formation energy": -0.798}, "volume_above_measured_percent": 0.5, "vCPU_hours": 0.06, "longest_run": "Our DFT code, r²SCAN+D4 single point with band energies (6 atoms, 432 k-points, bands at 83 k-points): 12 s on 4 vCPUs (Intel Xeon)"}, {"method": "r²SCAN+rVV10", "program": "our DFT code", "values": {}, "volume_above_measured_percent": 0.2, "vCPU_hours": 0.077, "longest_run": "Our DFT code, r²SCAN+rVV10 single point (6 atoms, 1,024 k-points): 13 s on 4 vCPUs (Intel Xeon)"}, {"method": "SCAN", "program": "VASP 6.6.1", "values": {"formation energy": -0.847}, "volume_above_measured_percent": -0.2}], "hybrid functionals": [{"method": "B3LYP", "program": "our DFT code", "values": {"formation energy": -0.952}, "volume_above_measured_percent": 5.0, "vCPU_hours": 0.7, "longest_run": "Our DFT code, B3LYP relaxation (6 atoms, 5×5×5 k-mesh, 5 steps): 63 s on 16 vCPUs (AMD EPYC)"}, {"method": "HSE06", "program": "our DFT code", "values": {"formation energy": -0.878}, "volume_above_measured_percent": 0.6, "vCPU_hours": 0.71, "longest_run": "Our DFT code, HSE06 relaxation (6 atoms, 5×5×5 k-mesh, 4 steps): 58 s on 16 vCPUs (AMD EPYC)"}, {"method": "HSE06+D3", "program": "our DFT code", "values": {"formation energy": -0.914}, "volume_above_measured_percent": -3.7, "vCPU_hours": 0.67, "longest_run": "Our DFT code, HSE06+D3 relaxation (6 atoms, 5×5×5 k-mesh, 5 steps): 65 s on 16 vCPUs (AMD EPYC)"}, {"method": "HSEsol", "program": "our DFT code", "values": {"formation energy": -0.89}, "volume_above_measured_percent": -2.1, "vCPU_hours": 0.83, "longest_run": "Our DFT code, HSEsol relaxation (6 atoms, 5×5×5 k-mesh, 5 steps): 91 s on 16 vCPUs (Intel Xeon)"}, {"method": "PBE0", "program": "our DFT code", "values": {}, "volume_above_measured_percent": 0.7, "vCPU_hours": 0.96, "longest_run": "Our DFT code, PBE0 single point (6 atoms, 5×5×5 k-mesh, spin-polarised): 67 s on 16 vCPUs (AMD EPYC)"}, {"method": "r²SCAN0", "program": "our DFT code", "values": {"formation energy": -0.946}, "volume_above_measured_percent": -0.7, "vCPU_hours": 1.1, "longest_run": "Our DFT code, r²SCAN0 relaxation (6 atoms, 5×5×5 k-mesh, 5 steps): 2.1 min on 16 vCPUs (AMD EPYC)"}, {"method": "r²SCANh", "program": "our DFT code", "values": {"formation energy": -0.874}, "volume_above_measured_percent": 0.5, "vCPU_hours": 1.0, "longest_run": "Our DFT code, r²SCANh single point (6 atoms, 5×5×5 k-mesh, spin-polarised): 70 s on 16 vCPUs (AMD EPYC)"}], "the RPA": [{"method": "RPA", "program": "VASP 6.6.1", "structure_from": "r²SCAN", "uncertainty_of_the_calculation": {"formation energy": 0.06}, "notes": ["The RPA's orbitals, r²SCAN's and not PBEsol's, were chosen here partly because they matched measured energies and volumes slightly better, in tests that may have included this crystal."], "values": {"formation energy": -0.75}}]}, "without_a_value": [{"methods": ["HSE06 in VASP"], "why": "Our set-up doesn't run it."}, {"methods": ["r²SCAN in ABINIT"], "why": "Our set-up doesn't run it."}, {"methods": ["r²SCAN-L in VASP"], "why": "Our set-up doesn't run it."}, {"methods": ["AFQMC on cohesion, on r²SCAN in our DFT code"], "why": "Our set-up doesn't run it: AFQMC isn't set up for Ho, for want of an atomic dataset with which its Hartree–Fock and RPA parts are known to be sound."}, {"methods": ["diffusion Monte Carlo on cohesion, on r²SCAN in our DFT code"], "why": "Our set-up doesn't run it: This tool has no energy for a free atom of Ho."}]}